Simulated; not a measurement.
{"formula": "Hf2Ni2GaBi", "space_group": "I-42d", "property": "band gap", "method": {"name": "HSE06, without phonons or spin–orbit coupling, but for the values that name the coupling", "program": "dft", "known_error": "In our tests on eight compounds of Cr, Fe, Co or Ni without moments, HSE06's gap was always wider than the measured one, by 0.5 to 2.3 eV, about as much as it lay above plain r²SCAN's."}, "notes": ["The change that spin–orbit coupling makes to the gap is from HSE06 made self-consistent with it."], "values": {"band_gap_eV": 0.43, "gap_type": "direct", "valence_top_at": "Γ", "conduction_bottom_at": "Γ", "least_direct_gap_eV": 0.43, "band_gap_with_spin_orbit_eV": 0.4, "least_direct_gap_with_spin_orbit_eV": 0.4}, "structure": {"cell": {"a": 6.039, "c": 12.025}, "sites": [["Hf", "8c", 0, 0, 0.2408], ["Ni", "8d", 0.2415, 0.25, 0.125], ["Ga", "4a", 0, 0, 0], ["Bi", "4b", 0, 0, 0.5]], "relaxed_in": "r²SCAN", "starting_structure": "a calculated one from the Open Quantum Materials Database"}, "ground_state": {"method": "r²SCAN", "program": "dft", "energy_above_hull_meV_per_atom": 0, "band_gap_eV": 0.47, "band_gap_with_spin_orbit_eV": 0.43, "magnetic_order": "none"}, "notes_on_the_results": {"notes": ["The coupling changes the ground state's gap by at most a third, and on average narrows its direct gaps by under a third of the least one, so the bands are taken not to be inverted by it."]}, "run_times": {"this_property": ["HSE06 single point with band energies (12 atoms, 75 k-points, bands at 4 k-points): 2.4 min on 16 vCPUs (Intel Xeon).", "HSE06+SOC single point with band energies, 2 runs (12 atoms, 75 k-points, bands at 1 k-point): 2.5 to 3.0 min each on 32 vCPUs (AMD EPYC).", "Together these used 3.6 vCPU-hours."]}}